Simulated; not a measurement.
{"formula": "BaSrZn2F8", "space_group": "I-4", "property": "spin–orbit splittings at the band edges", "method": {"name": "r²SCAN with spin–orbit coupling", "program": "dft", "known_error": "In our tests on 11 semiconductors with no atom heavier than tellurium, r²SCAN's split-off energies were typically 5% under the measured ones (in Carrier and Wei, arXiv:cond-mat/0403409), while its gaps are usually too narrow, and its spin splittings have had only one test against measurement (Sakano et al., arXiv:1205.3005)."}, "notes": ["The bands, and so the gap, were made self-consistent with spin–orbit coupling, with no atom moved.", "The remaining notes are on the crystal's structure and ground state.", "The gap of a halide in r²SCAN is typically 25 to 35% too narrow, by our tests."], "structure": {"cell": {"a": 5.549, "c": 12.07}, "sites": [["Ba", "2a", 0, 0, 0], ["Sr", "2c", 0, 0.5, 0.25], ["Zn", "2b", 0, 0, 0.5], ["Zn", "2d", 0, 0.5, 0.75], ["F", "8g", 0.1422, 0.2528, 0.4136], ["F", "8g", 0.1651, 0.751, 0.828]], "relaxed_in": "r²SCAN", "starting_structure": "a calculated one from the Alexandria database"}, "values": {"r²SCAN_gap_without_the_coupling_eV": 5.74, "r²SCAN_gap_with_the_coupling_eV": 5.73, "valence_top_at": "Γ", "conduction_bottom_at": "Γ", "valence_spin_splitting_meV": 0, "valence_spin_splitting_coefficient_α_eV_Å": "under 0.05", "conduction_spin_splitting_meV": 0, "conduction_spin_splitting_coefficient_α_eV_Å": "under 0.05"}, "ground_state": {"method": "r²SCAN", "program": "dft", "energy_above_hull_meV_per_atom": 45, "magnetic_order": "none"}, "notes_on_the_results": {"notes": ["Without the coupling, neither edge is a threefold level that lies clear of the other bands, so no split-off energy is given.", "Spins at the valence edge: the band's two branches lie within 1 meV of each other. Near Γ they have no splitting that is linear in k, or one with a coefficient under 0.05 eV Å. The fit gives about 0.047, which is too small to be resolved here.", "Spins at the conduction edge: the band's two branches lie within 1 meV of each other. Near Γ they have no splitting that is linear in k, or one with a coefficient under 0.05 eV Å."]}, "run_times": {"this_property": ["r²SCAN+SOC single point with band energies (12 atoms, 4×4×4 k-mesh, with a search for the band edges over many further k-points): 26 s on 16 vCPUs (AMD EPYC)."]}}